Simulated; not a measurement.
{"step": "SiH2F* → SiHF* + H*", "face": "hexagonal MoSi₂(10-11)", "about": "Part of a network of reactions for the thermal atomic layer deposition of MoSi2 on itself. The slab was cut from the crystal at rev-vdW-DF2's lattice (a = 4.612, c = 6.600 Å), and is 6.8 Å thick, with its lowest 45% of atoms held and Si outermost. In rev-vdW-DF2 it had the lowest surface energy, by only 0.7%, of 24 endings of 6 low-index faces that aren't polar, each in its smallest cell, at chemical potentials midway between those of the film's equilibria with its two neighbouring solids. In rev-vdW-DF2's tests of this slab with Cl, CO and an adatom, a finer k-mesh than the energies' moved an energy of adsorption by up to 0.02 eV (1.5%), a wider cell (where the site was the same) by 0.02 eV (1.3%), and more held layers by 0.03 eV (2.0%), where the percentages are of those energies' mean size. The solid MoSi2 of a cycle's reactions is the usual form, against which this one's static energy is +0.028 eV an atom in rev-vdW-DF2. The film is taken to be this form of the crystal, though it may grow in another, or be amorphous.", "method": "Plane-wave PAW DFT in our DFT code. rev-vdW-DF2 made the structures and vibrations, from starts that learned potentials proposed, and r²SCAN+rVV10, optB88-vdW and RPBE are single points on those structures. optB88-vdW is close kin to rev-vdW-DF2, so their agreement shows little, and RPBE has no dispersion, so it binds large fragments too weakly. A star marks what is adsorbed. Each fragment is alone in its cell on a clean face, where a film that grows is crowded and rough. Energies are electronic, with no zero-point energy unless they say so. The slab is Mo18Si42, with its lowest 27 atoms held, in a cell of 1.07 nm² by 22.5 Å, with a dipole correction. Its k-mesh is 2×2 shifted for structures and 3×3 for energies, which are extrapolated from a Gaussian smearing of 0.2 eV. Each energy had a search for lower electronic states. rev-vdW-DF2's also tested for a magnet, and the other methods have spin only where it found one. Wavenumbers are with the slab held still, so by the reduced mass the stretch of a bond to one of its atoms is too low, by up to about half where that atom is much the lighter. Reactants and products are each at their lowest found, and apart, from runs that aren't among those timed here. Atoms count as bonded within 1.22 times the sum of their covalent radii plus 0.1 Å, and hollows of different stacking aren't told apart.", "search": "The learned potential PET-MAD began 18 scans and 40 guesses with the bonds half made, and refined the lowest, which it also tried at 24 other places. Another learned potential climbed from 32 copies of the lowest tops. DFT tried 3 of the lowest paths, and a lower one may exist. Moves between sites and conformers are taken to be faster than the step. One calculator jumped between all these structures, which is the likely cause of any warning on its trajectory's energy.", "known_errors": ["Against 15 barriers of small molecules on Ru, Rh, Ir and NiAl, derived from measurements (three are those of functionals that match molecular beams, one of them RPBE), the mean absolute error was 0.41 eV (46% of the mean size) in rev-vdW-DF2, 0.50 (55%) in r²SCAN+rVV10, 0.35 (39%) in optB88-vdW and 0.16 (18%) in RPBE. On average rev-vdW-DF2 put the 7 from the gas 0.56 eV (77%) too low, the 5 splittings on the surface 0.29 eV (31%) too low and the 3 recombinations 0.28 eV (22%) too high. In rev-vdW-DF2, 29 differences between them of over 0.2 eV (0.87 on average) were 58% off, and 86% had the right sign. So rev-vdW-DF2 missed our pass mark (0.2 eV and 25%, with differences under 50% off and 85% right in sign). RPBE met it. Trends between faces are barely tested. No measured case had a halogen, a precursor or a large ligand, or was on Mo or a silicide.", "A random 162 steps were searched again on PET-MAD alone, about three times as hard and from another seed. In rev-vdW-DF2 its top was over 0.1 eV lower (about 14% of a typical barrier) in 24, and that much higher in 11. Only 10 of the lower ones were converged saddles that lead to the products, and those were at most 0.5 eV lower.", "As a test of the program alone, VASP made r²SCAN+rVV10 single points on the same structures for 1099 steps of smaller fragments without spin. Its barriers differed from our DFT code's by a mean 0.004 eV (0.6% of their mean size), and by at most 0.03."], "outcome": "The top is a saddle that was converged on DFT's forces, with a negative curvature along its mode. DFT relaxations from its two sides gave the structures before and after it. Those could stop at 0.05 eV/Å, so either may be a shelf and no true minimum.", "top_above_the_reactants_eV": {"rev-vdW-DF2": 0.02, "r²SCAN+rVV10": 0.06, "optB88-vdW": 0.09, "RPBE": -0.06, "range": "0.15 eV, of values near zero (0.07 eV without RPBE)"}, "reaction_energy_eV": {"rev-vdW-DF2": -0.54, "r²SCAN+rVV10": -0.6, "optB88-vdW": -0.59, "RPBE": -0.64, "range": "0.10 eV, 17% of their mean size (0.06 eV without RPBE)", "signs": "agree"}, "rates": {"about": "By transition-state theory, at kT/h over the highest in free energy of the top and the two sides, with no tunnelling, diffusion or count of equivalent paths. Where two fragments meet, a constant is per site, and is to be multiplied by both coverages. The adsorbate's atoms vibrate harmonically on a rigid slab, with imaginary modes and those under 50 cm⁻¹ raised to that, which understates the entropy of what is loosely bound.", "°C": [200, 300, 400], "forward": {"rev-vdW-DF2_zero_point_change_to_the_top_eV": -0.06, "rev-vdW-DF2_prefactor_over_the_top_at_300_°C_per_s": "7.1e+12", "log10_rate_constant_per_s": {"rev-vdW-DF2": [13.0, 13.1, 13.1], "r²SCAN+rVV10": [12.8, 12.8, 12.9], "optB88-vdW": [12.5, 12.6, 12.7], "RPBE": [13.0, 13.1, 13.1], "range": [0.5, 0.5, 0.4], "range_without_RPBE": [0.5, 0.5, 0.4]}}, "backward": {"rev-vdW-DF2_zero_point_change_to_the_top_eV": -0.04, "rev-vdW-DF2_prefactor_over_the_top_at_300_°C_per_s": "3.8e+12", "log10_rate_constant_per_s": {"rev-vdW-DF2": [6.8, 7.9, 8.7], "r²SCAN+rVV10": [5.9, 7.1, 8.0], "optB88-vdW": [5.8, 7.0, 7.9], "RPBE": [5.7, 7.0, 7.9], "range": [1.1, 0.9, 0.8], "range_without_RPBE": [1.0, 0.9, 0.8]}}}, "in_rev-vdW-DF2": {"apart": {"SiH2F*": "Si to 2 Mo and 1 Si; H to 1 Mo", "SiHF*": "Si to 1 Mo and 1 Si", "H*": "H to 1 Mo and 1 Si"}, "along_the_path": {"before": {"eV_against_the_top_on_the_structures_mesh": 0.0, "parting_Si2–H4_Å": 1.82, "bonded": "Si to 2 Mo and 1 Si; H to 1 Mo"}, "top": {"eV_against_the_top_on_the_structures_mesh": 0.0, "parting_Si2–H4_Å": 1.94, "bonded": "Si to 2 Mo and 2 Si; H to 1 Mo"}, "after": {"eV_against_the_top_on_the_structures_mesh": -0.2, "parting_Si2–H4_Å": 2.77, "bonded": "Si to 2 Mo and 3 Si; H to 1 Mo and 1 Si"}}, "at_the_top": {"bonds_to_the_slab_Å": {"Si2–Mo(s)": [2.57, 2.62], "Si2–Si(s)": [2.77, 2.92], "H4–Mo(s)": [1.78]}, "own_bonds_Å": {"F1–Si2": 1.65, "Si2–H3": 1.5}, "bader_charge_e": -0.34, "bader_charges_e": {"F1": -0.87, "Si2": 1.5, "H3": -0.64, "H4": -0.33}, "work_function_eV": {"clean": 5.07, "with_it": 5.17}, "d_band_centre_of_the_bonded_atoms_when_clean_eV": -0.19, "largest_move_of_a_slab_atom_Å": 0.24, "wavenumbers_cm-1": "156i 99 162 198 242 283 492 588 740 841 1666 2052", "structure_Å": "F1 0.00 0.00 1.87; Si2 -1.11 -0.36 0.70; H3 -2.12 -1.03 1.59; H4 -1.49 1.55 0.71; Mo(s) -0.20 -1.35 -1.55; Mo(s) -1.59 1.44 -1.06; Si(s) 0.97 0.89 -0.65; Si(s) -3.89 0.12 -0.03"}}, "notes": ["In RPBE the top lies below the reactants or the products, so the barrier is only the rise to the higher of those."], "doubts": ["Some of these results are doubtful; see the notes after them."], "notes_on_the_results": {"doubts": ["SiH2F* moves an atom of the slab by 0.94 Å, so it doesn't simply lie on the face as that was cut.", "SiH2F* has a pose 0.16 eV lower in rev-vdW-DF2 that counts as broken, though its Si–H distance is only 2.20 Å, so its energy depends on where a bond is taken to end."]}, "run_times": ["a search for a fragment's poses with the learned potential PET-MAD (64 atoms): 133 s on 16 vCPUs (AMD EPYC).", "a search for a step's saddles with the learned potential PET-MAD (64 atoms): 787 s on 16 vCPUs (AMD EPYC).", "rev-vdW-DF2 search for a saddle and its ends in our DFT code, with the learned potential PET-MAD choosing the steps, 2 runs (64 atoms): 191 to 806 s each on 16 vCPUs (AMD EPYC).", "rev-vdW-DF2 relaxation of a slab in our DFT code (60 atoms): 35 s on 16 vCPUs (Intel Xeon).", "rev-vdW-DF2 single point on a slab in our DFT code, with a search for lower electronic states, 3 runs (60 to 64 atoms): 17 to 202 s each on 16 vCPUs (AMD EPYC).", "r²SCAN+rVV10 single point on a slab in our DFT code, with a search for lower electronic states, 2 runs (60 to 64 atoms): 61 to 267 s each on 16 vCPUs (AMD EPYC, Intel Xeon).", "optB88-vdW single point on a slab in our DFT code, with a search for lower electronic states, 2 runs (60 to 64 atoms): 51 to 101 s each on 16 vCPUs (Intel Xeon).", "RPBE single point on a slab in our DFT code, with a search for lower electronic states, 2 runs (60 to 64 atoms): 34 to 44 s each on 16 vCPUs (Intel Xeon).", "searches for saddles and their ends with a learned potential, and not DFT (64 atoms): 21 s on one shared H100.", "rev-vdW-DF2 force constants of an adsorbate by finite differences in our DFT code (64 atoms): 274 s on 16 vCPUs (Intel Xeon)."]}